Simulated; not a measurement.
{"formula": "Ni5IrSe12", "space_group": "C2/m", "property": "Mössbauer parameters", "of": {"nucleus": "193Ir"}, "method": {"name": "r²SCAN+rVV10", "program": "dft", "known_error": "These runs use's own PAW data, which differ from the ground state's."}, "notes": ["Spin–orbit coupling is left out, which can move the gradients at and beside Ir. In our tests it moved some heavy elements' by next to nothing, and Bi's in Bi₂Se₃ by over half."], "values": {"sites": {"Ir": {"isomer_shift_mm_per_s": -0.52, "quadrupole_splitting_mm_per_s": 1.94, "Vzz_1e21_V_per_m2": 12.6, "asymmetry": 0.01, "Vzz_axis": "at 60° to its shortest bond (to Se)"}}}, "structure": {"cell": {"a": 6.164, "b": 10.67, "c": 10.66, "beta": 101.12}, "sites": [["Ni", "2a", 0, 0, 0], ["Ni", "4g", 0, 0.3331, 0], ["Ni", "4h", 0, 0.1667, 0.5], ["Ir", "2d", 0, 0.5, 0.5], ["Se", "4i", 0.1145, 0, 0.3811], ["Se", "4i", 0.2957, 0, 0.8847], ["Se", "8j", 0.206, 0.1662, 0.1164], ["Se", "8j", 0.1334, 0.327, 0.3811]], "relaxed_in": "r²SCAN+rVV10", "starting_structure": "a calculated one from the Alexandria database"}, "ground_state": {"method": "r²SCAN+rVV10", "program": "dft", "energy_above_hull_meV_per_atom": 18, "magnetic_order": "none"}, "notes_on_the_results": {"notes": ["The parameters are for atoms at rest. Velocities are for the γ ray of 73 keV. The splitting has the sign of eQVzz, for the ground level's tabulated quadrupole moment Q of +751 mb (Stone, IAEA, INDC(NDS)-0833, 2021).", "By Löwdin's projections in the DFT code, Ir's d orbitals hold 7.89 electrons, and dxy + dx²−y² − (dxz + dyz)/2 − dz² is −0.01, with z along the axis of Vzz. These counts move charge from anions to cations, so they compare only between sites with like neighbours, and to about 0.03 electron. A positive imbalance makes Vzz more positive, but uneven p orbitals, which aren't counted, often outweigh it.", "The isomer shift is against Ir metal, from the density at the nucleus by a straight line that is fitted to the measured shifts of 7 sites. So few sites make the known error itself unsure, and five of them are complex ions, which we calculated in salts of our own choice."]}, "run_times": {"this_property": ["r²SCAN+rVV10 single point with electric field gradients (18 atoms, 540 k-points): 59 s on 16 vCPUs (Intel Xeon).", "r²SCAN+rVV10 single point with electric field gradients on a coarser k-mesh as a check (18 atoms, 288 k-points): 4.3 min on 4 vCPUs (Intel Xeon).", "r²SCAN+rVV10 single point (18 atoms, 288 k-points): 48 s on 16 vCPUs (AMD EPYC).", "Together these used 46 vCPU-minutes."]}}